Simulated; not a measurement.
{"title": "A matched pair for the selective deposition of Mo: MoCl₅, with Si(nPr)(OMe)₃ as the inhibitor, on oxidised Ru and on SiO₂", "precursor": "MoCl₅ [molybdenum pentachloride]", "inhibitor": "Si(nPr)(OMe)₃ [trimethoxy(propyl)silane]", "co-reactant": "H₂ [hydrogen]", "series": ["Selective deposition: MoCl₅ [molybdenum pentachloride], after Si(nPr)(OMe)₃ [trimethoxy(propyl)silane], on two surfaces. The first is each member in turn, and the second is amorphous SiO₂ with 4.1 OH per nm²", "Selective deposition: MoCl₅ [molybdenum pentachloride], after each inhibitor, on two surfaces. The first is a disordered RuO₂ layer on Ru(0001), with 3.8 OH per nm² (a model of ruthenium's native oxide), and the second is amorphous SiO₂ with 4.1 OH per nm²"], "method": "Plane-wave PAW DFT, on periodic slabs. Learned potentials quenched any glass and proposed the poses and paths, and r²SCAN+rVV10 refined the lowest, so it gives the structures, bond lengths and charges. The other functionals' energies are single points on those structures, with hybrids only where the slab has a gap. A lower pose or path may exist, and only a few sorts of first reaction were searched. On a layer those were up to three sorts at what is left of the surface, and one attack on the inhibitor.", "known_errors": "Such calculations failed our test of whether they predict a measured selectivity. A kinetic rule, which we fixed beforehand, turned their energies into a call of growth on one surface, on the other, or with no selectivity. It was right for 22 of 50 published cases (44%), where always saying “no selectivity” is right for 25. Of the 25 selective cases it got 6 and had 3 backwards, and it called 9 of the other 25 selective. Where all the functionals agreed it was right for 19 of 38. On 24 further cases it got 11, as does that same guess. This tests the slabs, the energies and that rule together, and says nothing of any one energy's accuracy. The simpler comparisons of rates that are given here weren't tested themselves, and neither they nor the methods' agreement should be read as a forecast of whether or where a film grows. Each surface is one small, ideal patch, which is taken to stay as it is. A rate is that of the most reactive site that was found, however scarce, so a face with few such sites can seem as reactive as one with many. Steps, grain boundaries, dirt, later reactions, the precursor's decomposition in the gas and the growth of nuclei are left out, so a ratio of first steps' rates isn't a film's selectivity. This method's transition states missed our check against measurements: r²SCAN+rVV10 put 18 of 19, mostly of small molecules on silicon and metals, lower against the gas than experiments do, and was off by 0.38 eV on average (76% of their mean size, or 3.7 decades in a rate at 250 °C), and rev-vdW-DF2 by 0.30 eV (59%). A second check judged r²SCAN+rVV10's mean errors by pass marks that we fixed beforehand. Its measurements are mostly of small molecules, and its desorptions mostly of weakly bound ones, near 200 K. The 55 free-energy barriers to desorption from metals were 22% off, mostly too high, which passes, but is no better than guessing one value for all (rev-vdW-DF2 was 30% off, mostly too low, and misses). Without Au and Ag r²SCAN+rVV10's error is 32%, which would miss. The 31 on bare oxides and graphite were 18% off, which passes (rev-vdW-DF2 was 29% off, and misses). The 20 prefactors of desorption were 1.5 decades off, mostly too high, which only just passes, but is no better than guessing one value for all. The 16 free-energy barriers to a first reaction on metals were 26% off, mostly too low, which misses (rev-vdW-DF2 was 26% off, mostly too low, and misses). The 14 free-energy barriers to a layer's decomposition on metals were 51% off, mostly too high, which misses, and is no better than guessing one value for all (rev-vdW-DF2 was 50% off, and misses). The worst was four times too high, in a perfect layer that left its fragments no free site, and 3 more layers gave no value. The 10 chances that a precursor reacts at a collision were 4.2 decades off, too high in 8, which misses, and is no better than guessing one value for all (rev-vdW-DF2 was 4.0 decades off, too high in 8, and misses). About half of those references are our estimates from the dose that saturates a face, whereas the calculation is for its best site. The 12 chances that H₂ or CH₄ reacts at a collision with a metal were 1.6 decades off, too high in 12, which passes (rev-vdW-DF2 was 1.0 decades off, too high in 10, and passes). The 43 full layers' densities were 27% off, which misses. On metals the outcome was right for 42 of 43 molecules that react on heating, and 18 of 27 that leave whole, which misses. Another 5 of its slowest cases hadn't ended. No rate was checked for a precursor of Mo, Ru or Hf, on a native oxide, or for any precursor on a layer. The SiO₂ slab isn't in its lowest form. The values here count from the slab as it was prepared, unless they say otherwise.", "definitions": "Energies are electronic ones, in eV, with no zero-point term. A binding energy, a top and a reaction energy count from the surface and the molecule apart, and are negative where they lie lower. A reaction's top is its highest saddle, or what stands in for one, and its products may lie higher still. Its barrier is that top above the whole molecule's bound state, as it's given. No barrier was searched between that state and the gas or a path's start, so the desorption barrier is taken as the binding's size. A reaction's values are those of the site where its path was followed, and its product may lie lower at another. A table of the fastest reaction's rates takes each method's own fastest at each temperature. But on a layer each reaction's way in from the gas was followed too, and gives the top where it's the harder step. A layer's loss counts from the intact layer, with any co-reactant apart. It's that of one of the better-held molecules, so a weaker one may go sooner, and the last ones later. A method that has no value for it is given r²SCAN+rVV10's in the fates. Those and the uptakes are a freshly dosed layer's, before any co-reactant. A star marks what is bound to the surface, and ·H a molecule or ligand that has taken up a hydrogen.", "rates": {"about": "Rates are by transition-state theory, from each named method's energies on r²SCAN+rVV10's structures, with a value for each temperature. The spread is the range of the methods' logarithms. rev-vdW-DF2 and optB88-vdW are close kin, so their agreement shows little. Gases are ideal, with their translation, rigid rotation, symmetry number and spin. Calculated vibrations are r²SCAN+rVV10's harmonic ones, of the whole molecule and of the surface's light atoms that it engages. A small imaginary one counts as real, and any under 50 cm⁻¹ is raised to that. Vibrations from the clean face are r²SCAN+rVV10's harmonic ones for the same sort of state without the inhibitor, so they leave out any entropy that crowding takes. Estimated vibrations come from a rule of ours, which turns a gas's rigid motions into soft vibrations and is fitted to calculated ones, so their prefactors are only typical ones. On 919 calculated states, most of them outside that fit, it misses the free energy's thermal part by 12% on average (about 13-fold in a rate at 280 °C), and by far more with bulky ligands, so it's shifted to match a like calculated state where there is one. Every site is taken to cover 0.2 nm², to match the calculated one, to ignore its neighbours and to trap each molecule that strikes it while it's empty. Desorption follows from that by detailed balance. “At once” marks a constant over kT/h, about 10¹³ s⁻¹, where this theory fails and no spread is given. A reaction's rate is how fast an unreacted site is converted for good, if that were its only reaction. A product can fall back until its by-product leaves, or until a further step uses it up, which is assumed to take a second. Only the time that a site spends unreacted is counted, so a rate can exceed that step's. A layer's group that leaves as a molecule counts as lost only once it's in the gas. The rate includes the wait for a molecule, so it can't exceed the collisions, and methods that all reach that limit may still differ on the barrier. Tunnelling, other conformers and a weakly bound molecule's free gliding are left out, so the spread isn't the whole error. These are single steps on an ideal face, and not rates of growth.", "celsius": [250, 400, 550], "pressures_Pa": {"precursor": 10, "inhibitor": 100, "co-reactant": 100}}, "surfaces": {"oxidised Ru": {"is": "a disordered RuO₂ layer on Ru(0001), with 3.8 OH per nm² (a model of ruthenium's native oxide)", "note": "This is one patch of 1.6 nm², whose sites differ from each other and from other patches', and it has many forms of much the same energy. Its thickness and oxygen content were set, and not calculated. In r²SCAN+rVV10 some of its Ru have weak moments, which weren't checked against a measurement.", "work_function_eV": {"r²SCAN+rVV10": 5.54}}, "SiO₂": {"is": "amorphous SiO₂ with 4.1 OH per nm²", "note": "This is one patch of 1.5 nm² of one glass, whose sites differ from each other and from other patches'. It has strained small rings, and hollows about 5 Å deep.", "slab's_band_edges_from_the_vacuum_eV": {"r²SCAN+rVV10": {"highest_filled": -8.15, "lowest_empty": -1.93}, "HSE06-D3(BJ)": {"highest_filled": -9.09, "lowest_empty": -1.75}}}}, "precursor_on_the_clean_surfaces": {"oxidised Ru": {"cell": "1.57 nm², 132 atoms before the gas, 1×1 k-points and 540 eV", "doubts": ["Some of these results are doubtful; see the notes after them."], "whole_molecule": {"held_by": "1 bond between its Mo and the face's O, 2 bonds between its Cl and the face's Ru and 1 hydrogen bond between its Cl and the face's H", "shortest_distances_Å": {"its Mo to the face's O": 1.87, "its Cl to the face's Ru": 2.32, "its Cl to the face's H": 2.2}, "its_most_stretched_bond": "Mo–Cl, by 16%", "bader_charge_of_the_bound_molecule_e": -0.17, "binding_energy_eV": {"r²SCAN+rVV10": -2.69, "rev-vdW-DF2": -2.16, "optB88-vdW": -2.38, "spread": "0.53 eV (20%)"}, "vibrations": "calculated", "desorption": {"log10_prefactor_per_second_at_400_C": 18.1, "log10_rate_constant_per_second": {"r²SCAN+rVV10": [-6.6, -1.1, 2.4], "rev-vdW-DF2": [-1.5, 2.9, 5.7], "optB88-vdW": [-3.6, 1.3, 4.3], "spread": [5.1, 4.0, 3.3]}}}, "fastest_reaction_by_r²SCAN+rVV10_at_400_C": {"equation": "MoCl₅ → MoCl₄* + Cl*", "doubts": ["Some of these results are doubtful; see the notes after them."], "sort": "scission of its Mo–Cl bond", "lengths_at_its_top_Å": {"Mo–Cl, parting": 3.28}, "bader_charge_of_the_gas's_atoms_at_its_end_e": -0.11, "barrier_eV": {"r²SCAN+rVV10": 0.44, "rev-vdW-DF2": 0.41, "optB88-vdW": 0.38, "spread": "0.06 eV (14%)"}, "top_eV": {"r²SCAN+rVV10": -2.25, "rev-vdW-DF2": -1.75, "optB88-vdW": -1.99, "spread": "0.50 eV (22%)"}, "reaction_energy_eV": {"r²SCAN+rVV10": -2.77, "rev-vdW-DF2": -2.17, "optB88-vdW": -2.41, "spread": "0.60 eV (22%)"}, "vibrations": "calculated", "log10_prefactor_per_second_at_400_C": 12.3, "notes_on_the_results": {"doubts": ["By r²SCAN+rVV10 at 400 °C its product mostly falls back, so its rate rests on the assumed further step, and would be higher if that is quicker.", "Another proposed path, which might be lower, came to nothing in DFT."]}}, "log10_rate_of_the_fastest_reaction_per_site_per_second": {"r²SCAN+rVV10": [0.6, 0.4, 0.3], "rev-vdW-DF2": [-0.1, -0.1, -1.8], "optB88-vdW": [0.2, 0.1, -0.4], "spread": [0.7, 0.5, 2.1]}, "notes_on_the_results": {"doubts": ["The face has rearranged under the bound molecule, in that 1 of its Ru–O bonds parted. The binding includes that, and no barrier to it was searched for.", "In r²SCAN+rVV10 the sizes of the face's moments grow by 3 μB in all under the bound molecule, and the binding includes that change."]}}, "SiO₂": {"cell": "1.45 nm², 101 atoms before the gas, 1×1 k-points and 540 eV", "whole_molecule": {"held_by": "1 bond between its Mo and the face's O and 1 hydrogen bond between its Cl and the face's H", "shortest_distances_Å": {"its Mo to the face's O": 2.28, "its Cl to the face's H": 2.11}, "bader_charge_of_the_bound_molecule_e": -0.04, "binding_energy_eV": {"r²SCAN+rVV10": -1.08, "rev-vdW-DF2": -0.9, "optB88-vdW": -1.18, "HSE06-D3(BJ)": -1.15, "spread": "0.28 eV (26%)"}, "vibrations": "calculated", "desorption": {"log10_prefactor_per_second_at_400_C": 17.6, "log10_rate_constant_per_second": {"r²SCAN+rVV10": [8.3, 10.4, 11.7], "rev-vdW-DF2": [10.0, 11.7, 12.8], "optB88-vdW": [7.4, 9.7, 11.1], "HSE06-D3(BJ)": [7.6, 9.9, 11.3], "spread": [2.6, 2.0, 1.7]}}}, "fastest_reaction_by_r²SCAN+rVV10_at_400_C": {"equation": "O–H* + MoCl₅ → O–MoCl₄* + HCl", "doubts": ["Some of these results are doubtful; see the notes after them."], "sort": "exchange of its Cl with the face's O–H", "lengths_at_its_top_Å": {"O–H, parting": 1.83, "H–Cl, forming": 1.31, "Mo–O, forming": 1.96}, "barrier_eV": {"r²SCAN+rVV10": 0.66, "rev-vdW-DF2": 0.6, "optB88-vdW": 0.56, "HSE06-D3(BJ)": 0.64, "spread": "0.10 eV (15%)"}, "top_eV": {"r²SCAN+rVV10": -0.41, "rev-vdW-DF2": -0.31, "optB88-vdW": -0.62, "HSE06-D3(BJ)": -0.51, "spread": "0.31 eV (76%)"}, "reaction_energy_with_the_by_product_in_the_gas_eV": {"r²SCAN+rVV10": -0.2, "rev-vdW-DF2": -0.15, "optB88-vdW": -0.4, "HSE06-D3(BJ)": -0.35, "spread": "0.25 eV (125%)"}, "the_same_with_the_product_settled_to_a_lower_form_which_the_rates_do_not_use_eV": {"r²SCAN+rVV10": -0.67, "rev-vdW-DF2": -0.5, "optB88-vdW": -0.65, "HSE06-D3(BJ)": -0.72, "spread": "0.22 eV (33%)"}, "desorption_barrier_of_the_by_product_eV": {"r²SCAN+rVV10": 0.34, "rev-vdW-DF2": 0.31, "optB88-vdW": 0.4, "HSE06-D3(BJ)": 0.37, "spread": "0.09 eV (26%)"}, "vibrations": "calculated", "log10_prefactor_per_second_at_400_C": 13.3, "notes_on_the_results": {"doubts": ["Another proposed path, which might be lower, came to nothing in DFT."]}}, "log10_rate_of_the_fastest_reaction_per_site_per_second": {"r²SCAN+rVV10": [3.1, 2.3, 1.8], "rev-vdW-DF2": [2.2, 1.6, 1.2], "optB88-vdW": [4.1, 3.7, 3.1], "HSE06-D3(BJ)": [3.8, 3.0, 2.4], "spread": [1.9, 2.1, 1.9]}, "other_reactions": [{"equation": "MoCl₅ → MoCl₄* + Cl*", "no_result": "DFT followed it, but its top, its product or its rate was unsound, so its values are left out. As calculated it wasn't clearly faster than those that are given, though it might be."}]}}, "inhibitor_on_the_clean_surfaces": {"oxidised Ru": {"cell": "1.57 nm², 132 atoms before the gas, 1×1 k-points and 540 eV", "doubts": ["Some of these results are doubtful; see the notes after them."], "whole_molecule": {"held_by": "2 bonds between its O and the face's Ru", "shortest_distances_Å": {"its O to the face's Ru": 2.16}, "bader_charge_of_the_bound_molecule_e": 0.25, "binding_energy_eV": {"r²SCAN+rVV10": -1.84, "rev-vdW-DF2": -1.28, "optB88-vdW": -1.6, "spread": "0.56 eV (30%)"}, "vibrations": "calculated", "desorption": {"log10_prefactor_per_second_at_400_C": 20.4, "log10_rate_constant_per_second": {"r²SCAN+rVV10": [4.2, 7.9, 10.1], "rev-vdW-DF2": [9.6, 12.1, "at once"], "optB88-vdW": [6.5, 9.7, 11.6], "spread": [5.4, 4.2, null]}}}, "fastest_reaction_by_r²SCAN+rVV10_at_400_C": {"equation": "O–H* + Si(nPr)(OMe)₃ → O–Si(nPr)(OMe)₂* + MeOH", "sort": "exchange of its OMe with the face's O–H", "lengths_at_its_top_Å": {"O–H, parting": 1.1, "Si–O, parting": 1.79, "H–O, forming": 1.29, "Si–O, forming": 1.92}, "top_eV": {"r²SCAN+rVV10": -0.21, "rev-vdW-DF2": -0.04, "optB88-vdW": -0.24, "spread": "0.20 eV (95%)"}, "reaction_energy_with_the_by_product_in_the_gas_eV": {"r²SCAN+rVV10": -0.37, "optB88-vdW": -0.53}, "the_same_with_the_product_settled_to_a_lower_form_which_the_rates_do_not_use_eV": {"r²SCAN+rVV10": -0.52, "rev-vdW-DF2": -0.23, "optB88-vdW": -0.47, "spread": "0.29 eV (56%)"}, "desorption_barrier_of_the_by_product_eV": {"r²SCAN+rVV10": 1.05, "rev-vdW-DF2": 0.82, "optB88-vdW": 0.91, "spread": "0.23 eV (22%)"}, "vibrations": "calculated and estimated", "log10_prefactor_per_second_at_400_C": 11.7}, "log10_rate_of_the_fastest_reaction_per_site_per_second": {"r²SCAN+rVV10": [-2.1, -2.3, -2.5], "rev-vdW-DF2": [-3.5, -3.6, -3.6], "optB88-vdW": [-1.6, -2.1, -2.4], "spread": [1.9, 1.5, 1.2]}, "other_reactions": [{"equation": "Si(nPr)(OMe)₃ → Si(nPr)(OMe)₂* + OMe*", "doubts": ["Some of these results are doubtful; see the notes after them."], "r²SCAN+rVV10": {"top_eV": -0.45}, "notes_on_the_results": {"doubts": ["At 400 °C its product mostly falls back.", "Its reaction energy is that of a lower form of the product, to which no way was calculated."]}}, {"equation": "Si(nPr)(OMe)₃ → C₆H₁₅O₃Si* + H*, by C–H scission", "r²SCAN+rVV10": {"top_eV": 0.1}, "notes_on_the_results": {"doubts": ["At 400 °C its product mostly falls back."]}}], "notes_on_the_results": {"doubts": ["The face has rearranged under the bound molecule, in that 1 of its Ru–O bonds parted. The binding includes that, and no barrier to it was searched for.", "In r²SCAN+rVV10 the sizes of the face's moments grow by 2 μB in all under the bound molecule, and the binding includes that change."]}}, "SiO₂": {"cell": "1.45 nm², 101 atoms before the gas, 1×1 k-points and 540 eV", "whole_molecule": {"held_by": "2 hydrogen bonds between its O and the face's H", "shortest_distances_Å": {"its O to the face's H": 1.68}, "bader_charge_of_the_bound_molecule_e": 0.07, "binding_energy_eV": {"r²SCAN+rVV10": -1.42, "rev-vdW-DF2": -1.36, "optB88-vdW": -1.7, "HSE06-D3(BJ)": -1.54, "ωB97M-V": -1.47, "spread": "0.34 eV (24%)"}, "vibrations": "calculated", "desorption": {"log10_prefactor_per_second_at_400_C": 20.3, "log10_rate_constant_per_second": {"r²SCAN+rVV10": [7.8, 10.6, 12.4], "rev-vdW-DF2": [8.5, 11.1, 12.8], "optB88-vdW": [5.2, 8.5, 10.7], "HSE06-D3(BJ)": [6.7, 9.7, 11.6], "ωB97M-V": [7.4, 10.3, 12.1], "spread": [3.3, 2.6, 2.1]}}}, "fastest_reaction_by_r²SCAN+rVV10_at_400_C": {"equation": "O–H* + Si(nPr)(OMe)₃ → O–Si(nPr)(OMe)₂* + MeOH", "sort": "exchange of its OMe with the face's O–H", "lengths_at_its_top_Å": {"O–H, parting": 1.36, "Si–O, parting": 1.78, "H–O, forming": 1.08, "Si–O, forming": 2.09}, "top_eV": {"r²SCAN+rVV10": -0.06, "rev-vdW-DF2": -0.04, "optB88-vdW": -0.26, "HSE06-D3(BJ)": -0.07, "ωB97M-V": -0.01, "spread": "0.25 eV"}, "reaction_energy_with_the_by_product_in_the_gas_eV": {"r²SCAN+rVV10": -0.9, "rev-vdW-DF2": -0.85, "optB88-vdW": -1.02, "HSE06-D3(BJ)": -1.0, "ωB97M-V": -0.91, "spread": "0.17 eV (19%)"}, "desorption_barrier_of_the_by_product_eV": {"r²SCAN+rVV10": 0.4, "optB88-vdW": 0.43, "HSE06-D3(BJ)": 0.33, "ωB97M-V": 0.39}, "vibrations": "calculated", "log10_prefactor_per_second_at_400_C": 12.0}, "log10_rate_of_the_fastest_reaction_per_site_per_second": {"r²SCAN+rVV10": [-3.2, -3.2, -3.2], "rev-vdW-DF2": [-3.3, -3.3, -3.3], "optB88-vdW": [-1.6, -1.7, -2.0], "HSE06-D3(BJ)": [-3.0, -3.1, -3.1], "ωB97M-V": [-3.6, -3.6, -3.5], "spread": [2.0, 1.9, 1.5]}}}, "inhibitor_layers": {"oxidised Ru": {"form": "a layer of SiC₅H₁₃O₂ and CH₃O from Si(nPr)(OMe)₃, held by Si–O bonds (Si(nPr)(OMe)₃ → SiC₅H₁₃O₂* + CH₃O*)", "doubts": ["Some of these results are doubtful; see the notes after them."], "molecules_in_the_cell": 2, "molecules_per_nm2": 1.3, "height_Å": 4.2, "bonds_to_the_face_of_its_largest_fragment": {"Si–O": {"for_each_molecule": 1.0, "mean_Å": 1.65}, "O–Ru": {"for_each_molecule": 0.5, "mean_Å": 2.15}}, "hydrogen_bonds": {"the face's O–H to its O": {"for_each_molecule": 1.5, "mean_Å": 1.99}}, "share_of_the_face_hidden_from_above": 0.7, "widest_opening_from_above_Å": 4.6, "widest_opening_with_one_missing_Å": 7.3, "face's_protons_left_in_the_cell": {"O–H": 6}, "energy_of_adding_the_first_eV": {"r²SCAN+rVV10": -2.2, "rev-vdW-DF2": -1.58, "optB88-vdW": -1.93, "spread": "0.62 eV (28%)"}, "notes_on_the_results": {"doubts": ["Its first molecule's energy is -2.20 eV in r²SCAN+rVV10, where the separate calculation of its reactions on the clean face gave -1.74, at another site or in another pose or cell.", "The program warned of the cell with 2 molecules (lower energy magnetic state)."]}}, "SiO₂": {"form": "a layer of SiC₅H₁₃O₂ from Si(nPr)(OMe)₃, held by Si–O bonds, in place of some of the face's H (Si(nPr)(OMe)₃ + H* → SiC₅H₁₃O₂* + CH₄O)", "molecules_in_the_cell": 4, "molecules_per_nm2": 2.8, "height_Å": 4.7, "bonds_to_the_face": {"Si–O": {"for_each_molecule": 1.0, "mean_Å": 1.64}}, "hydrogen_bonds": {"the face's O–H to its O": {"for_each_molecule": 0.2, "mean_Å": 1.66}}, "share_of_the_face_hidden_from_above": 0.97, "widest_opening_from_above_Å": 0.7, "widest_opening_with_one_missing_Å": 4.2, "face's_protons_left_in_the_cell": {"O–H": 2}, "energy_of_adding_the_first_eV": {"r²SCAN+rVV10": -0.97, "rev-vdW-DF2": -0.94, "optB88-vdW": -1.12, "HSE06-D3(BJ)": -1.1, "ωB97M-V": -1.0, "spread": "0.18 eV (19%)"}, "loss_by_heat": {"equation": "C₅H₁₃O₂Si* + H* → C₃H₈ + C₂H₆O₂Si*", "doubts": ["The step C₅H₁₃O₂Si* + H* → C₃H₈ + C₂H₆O₂Si* uses up a cell's 2 remaining acidic H, so by itself it can take at most 2 of its 4 molecules, and only thins the layer.", "Some of these results are doubtful; see the notes after them."], "top_eV": {"r²SCAN+rVV10": 2.6, "rev-vdW-DF2": 2.54, "optB88-vdW": 2.65, "HSE06-D3(BJ)": 2.67, "ωB97M-V": 2.79, "spread": "0.25 eV (10%)"}, "reaction_energy_with_the_by_product_in_the_gas_eV": {"r²SCAN+rVV10": -0.63, "rev-vdW-DF2": -0.66, "optB88-vdW": -0.49, "HSE06-D3(BJ)": -0.66, "ωB97M-V": -0.55, "spread": "0.17 eV (27%)"}, "vibrations": "calculated", "log10_rate_per_molecule_per_second": {"r²SCAN+rVV10": [-11.5, -6.1, -2.7], "rev-vdW-DF2": [-10.9, -5.7, -2.3], "optB88-vdW": [-11.9, -6.5, -3.0], "HSE06-D3(BJ)": [-12.1, -6.6, -3.1], "ωB97M-V": [-13.3, -7.5, -3.8], "spread": [2.4, 1.8, 1.5]}, "notes_on_the_results": {"doubts": ["A stretch of its way has no located saddle, and a higher one may lie there.", "The step C₅H₁₃O₃Si* + H* → C₅H₁₄O₃Si uses up a cell's 2 remaining acidic H, so by itself it can take at most 2 of its 4 molecules, and only thins the layer.", "The layer is crowded, in that its weakest molecule gains 0.3 eV less than a lone one in r²SCAN+rVV10. Any one molecule's loss can relieve that, so a fast loss may only thin the layer."]}}, "loss_by_H₂": {"equation": "C₅H₁₃O₂Si* + H₂ → C₅H₁₄O₂Si + H*", "doubts": ["Some of these results are doubtful; see the notes after them."], "top_eV": {"r²SCAN+rVV10": 2.55, "rev-vdW-DF2": 2.5, "optB88-vdW": 2.57, "HSE06-D3(BJ)": 2.55, "ωB97M-V": 2.64, "spread": "0.14 eV (5%)"}, "reaction_energy_with_the_by_product_in_the_gas_eV": {"r²SCAN+rVV10": 2.1, "rev-vdW-DF2": 1.87, "optB88-vdW": 2.33, "HSE06-D3(BJ)": 1.99, "ωB97M-V": 2.19, "spread": "0.46 eV (22%)"}, "vibrations": "calculated", "log10_rate_per_molecule_per_second": {"r²SCAN+rVV10": [-22.1, -16.5, -12.9], "rev-vdW-DF2": [-21.6, -16.1, -12.6], "optB88-vdW": [-22.2, -16.6, -13.0], "HSE06-D3(BJ)": [-22.1, -16.5, -12.9], "ωB97M-V": [-22.9, -17.1, -13.5], "spread": [1.3, 1.0, 0.9]}, "notes_on_the_results": {"doubts": ["This is of H₂'s binding. No bound state of the whole molecule was found.", "The layer is crowded, in that its weakest molecule gains 0.3 eV less than a lone one in r²SCAN+rVV10. Any one molecule's loss can relieve that, so a fast loss may only thin the layer."]}}, "notes_on_the_results": {"doubts": ["By r²SCAN+rVV10 this form wouldn't be taken up in 100 s at 100 Pa and then stay for a second, between 100 and 300 °C, so the layer may not form."]}}}, "precursor_on_a_full_layer": {"oxidised Ru": "It wasn't calculated, since this layer isn't shown to stay at any of these temperatures, by any of the methods.", "SiO₂": {"note": "These take the layer as given, though r²SCAN+rVV10 doesn't show it to stay at 250 or 400 or 550 °C.", "cell": "1.45 nm², with 181 atoms in the slab and its layer, 1×1 k-points and a cutoff of 540 eV", "not_searched": ["The clean face's reaction MoCl₅ → MoCl₄* + Cl* wasn't searched here."], "whole_molecule": {"held_by": "no bond or hydrogen bond, going by distances", "shortest_distances_Å": {"its Cl to an inhibitor's H": 2.76}, "height_of_its_Mo_above_the_undisturbed_layer's_highest_heavy_atom_Å": 1.6, "bader_charge_of_the_bound_molecule_e": -0.02, "binding_energy_eV": {"r²SCAN+rVV10": -0.54, "rev-vdW-DF2": -0.48, "optB88-vdW": -0.68, "HSE06-D3(BJ)": -0.62, "spread": "0.20 eV (37%)"}, "vibrations": "estimated", "desorption": {"log10_rate_constant_per_second": {"r²SCAN+rVV10": [12.7, "at once", "at once"], "rev-vdW-DF2": ["at once", "at once", "at once"], "optB88-vdW": [11.4, 12.6, "at once"], "HSE06-D3(BJ)": [11.9, 13.0, "at once"]}}}, "log10_rate_of_the_fastest_reaction_per_site_per_second": {"r²SCAN+rVV10": [-18.3, -14.4, -11.8], "rev-vdW-DF2": [-19.6, -15.4, -12.7], "optB88-vdW": [-17.2, -13.5, -11.1], "HSE06-D3(BJ)": [-19.8, -15.5, -12.7], "spread": [2.6, 2.0, 1.6]}, "other_reactions": [{"equation": "O–H* + MoCl₅ → O–MoCl₄* + HCl", "doubts": ["Its way in between the inhibitors wasn't followed all the way from the gas, and may have a higher point."], "r²SCAN+rVV10": {"top_eV": 2.46, "reaction_energy_with_the_by_product_in_the_gas_eV": 1.54}, "notes_on_the_results": {"doubts": ["In DFT its products didn't keep the equation's bonds while they lay together on the surface, so only their energy apart is given."]}}]}}, "precursor_on_a_layer_with_one_molecule_missing": {"oxidised Ru": "It wasn't calculated, since this layer isn't shown to stay at any of these temperatures, by any of the methods.", "SiO₂": {"note": "These take the layer as given, though r²SCAN+rVV10 doesn't show it to stay at 250 or 400 or 550 °C.", "cell": "1.45 nm², with 161 atoms in the slab and its layer, 1×1 k-points and a cutoff of 540 eV", "not_searched": ["The clean face's reaction MoCl₅ → MoCl₄* + Cl* wasn't searched here."], "whole_molecule": {"held_by": "bonding of its Mo to the face's O", "shortest_distances_Å": {"its Mo to the face's O": 2.37}, "height_of_its_Mo_above_the_undisturbed_layer's_highest_heavy_atom_Å": -2.2, "bader_charge_of_the_bound_molecule_e": -0.08, "binding_energy_eV": {"r²SCAN+rVV10": -1.16, "rev-vdW-DF2": -0.99, "optB88-vdW": -1.34, "HSE06-D3(BJ)": -1.22, "spread": "0.35 eV (30%)"}, "vibrations": "estimated", "desorption": {"log10_prefactor_per_second_at_400_C": 18.0, "log10_rate_constant_per_second": {"r²SCAN+rVV10": [7.3, 9.7, 11.2], "rev-vdW-DF2": [8.9, 10.9, 12.2], "optB88-vdW": [5.5, 8.3, 10.1], "HSE06-D3(BJ)": [6.7, 9.2, 10.8], "spread": [3.4, 2.6, 2.1]}}}, "fastest_reaction_by_r²SCAN+rVV10_at_400_C": {"equation": "O–H* + MoCl₅ → O–MoCl₄* + HCl", "sort": "exchange of its Cl with the face's O–H", "lengths_at_its_top_Å": {"O–H, parting": 1.52, "H–Cl, forming": 1.36, "Mo–O, forming": 1.9}, "barrier_eV": {"r²SCAN+rVV10": 1.03, "rev-vdW-DF2": 1.06, "optB88-vdW": 1.04, "HSE06-D3(BJ)": 1.06, "spread": "0.03 eV (3%)"}, "top_eV": {"r²SCAN+rVV10": -0.13, "rev-vdW-DF2": 0.07, "optB88-vdW": -0.31, "HSE06-D3(BJ)": -0.16, "spread": "0.38 eV (292%)"}, "vibrations": "calculated and from the clean face and estimated", "log10_prefactor_per_second_at_400_C": 13.2}, "log10_rate_of_the_fastest_reaction_per_site_per_second": {"r²SCAN+rVV10": [0.1, -0.1, -0.3], "rev-vdW-DF2": [-1.8, -1.6, -1.5], "optB88-vdW": [1.8, 1.2, 0.8], "HSE06-D3(BJ)": [0.4, 0.1, -0.1], "spread": [3.6, 2.8, 2.3]}, "other_reactions": [{"equation": "O–[C₅H₁₃O₂Si]* + MoCl₅ → O–MoCl₄* + [C₅H₁₃O₂Si]Cl, where the inhibitor's group is in square brackets", "r²SCAN+rVV10": {"top_eV": 1.29}}]}}, "comparison": {"about": "These are calculated steps on ideal slabs, and no forecast of whether or where a film grows, even where the methods agree. A rule that we built on such steps called 22 of 50 published cases of selective deposition rightly (44%), where always saying “no selectivity” gets 25. What follows comes from the same states as the rates above. The precursor's uptake is how often an empty site gains it for at least a second. Where the bound molecule stays that long, every collision is assumed to count, less any that a calculated saddle before that state turns back. Otherwise it's the collisions times the chance of its likeliest reaction that leaves its central atom there. It has a range where a product can fall back or carry that atom off, or where the whole molecule, if it ignored its neighbours, would fill most sites but leaves within a second, as the further step that uses that state up takes a second or no time. Where r²SCAN+rVV10 has a by-product leave within that second, its calculated exit is the further step, and gives no range. By our own criterion the inhibitor stays where a lone molecule takes the layer's form within 100 s at 100 Pa, and then can't return to the gas within a second. A form that loses an H to a metal, or an acidic one to a bare metallic nitride's N or a metal's adsorbed O (whose hop to the metal is assumed), stays instead unless it's over 0.2 eV uphill in free energy, with that H adsorbed or gone as H₂ at 0.1 Pa, and always where we lack the H's energy. The layer is then taken to be complete, unless heat removes one of its molecules, or takes one over the top of a scission on a metal (other than a β hydrogen's), within a second, which may only thin it, and the precursor then has no rate. Nor has it where a form that wouldn't last crosses such a top, or loses one of two fragments other than H, sooner than it returns to the gas. Otherwise, where no form stays the surface is taken to be clean, though a few molecules may still break there, and where only another form does, whose layer wasn't calculated, the precursor has no rate. A layer is full by our own cut-off on what a further molecule gains, and a missing molecule's site is as it was before the inhibitor came. Further bonds, cross-links and reactions of a molecule's leftover ligands are left out, and only a few sorts of loss were searched. A form that has given off a by-product is assumed not to return, though on a hydroxylated oxide it might, by taking a neighbouring OH's proton.", "the_inhibitor's_fate": {"oxidised Ru": {"r²SCAN+rVV10": ["doesn't stay by the paths that were found", "has no known fate (its layer's energies and a lone molecule's disagree)", "doesn't stay"], "rev-vdW-DF2": ["doesn't stay by the paths that were found", "doesn't stay by the paths that were found", "doesn't stay"], "optB88-vdW": ["stays in another form", "doesn't stay by the paths that were found", "doesn't stay"]}, "SiO₂": {"r²SCAN+rVV10": ["reacts too slowly to stay", "reacts too slowly to stay", "reacts too slowly to stay"], "rev-vdW-DF2": ["reacts too slowly to stay", "reacts too slowly to stay", "reacts too slowly to stay"], "optB88-vdW": ["stays", "stays", "reacts too slowly to stay"], "HSE06-D3(BJ)": ["reacts too slowly to stay", "reacts too slowly to stay", "reacts too slowly to stay"], "ωB97M-V": ["reacts too slowly to stay", "reacts too slowly to stay", "reacts too slowly to stay"]}}, "log10_of_the_precursor's_uptake_on_oxidised Ru_over_that_on_SiO₂": {"without the inhibitor": {"r²SCAN+rVV10": [1.0, 1.8, "0.1 to 2.2"], "rev-vdW-DF2": [2.0, "-0.5 to 2.5", "-3.0 to 2.8"], "optB88-vdW": [0.0, "-0.8 to 0.4", "-3.3 to 1.0"], "spread": [2.0, 2.6, 3.4]}}, "at_400_C": {"the inhibitor": "By r²SCAN+rVV10, on oxidised Ru the inhibitor has no known fate (its layer's energies and a lone molecule's disagree), and on SiO₂ it reacts too slowly to stay. On oxidised Ru the inhibitor would react in about 10^2.3 s, so a longer dose or a slightly lower barrier would leave some of it. On SiO₂ the inhibitor would react in about 10^3.2 s, so a longer dose or a slightly lower barrier would leave some of it. By rev-vdW-DF2 and optB88-vdW, on oxidised Ru it doesn't stay by the paths that were found. By optB88-vdW, on SiO₂ it stays.", "without the inhibitor": "By r²SCAN+rVV10, on oxidised Ru the precursor binds by 2.7 eV and stays, and is assumed to be taken up at every collision, which is an upper limit, as any barrier on its way in is left out. On oxidised Ru the face has to rearrange to reach its bound state. On SiO₂ the precursor is taken up by reacting (O–H* + MoCl₅ → O–MoCl₄* + HCl), at about 10^2 s⁻¹. On SiO₂ that reaction may have an easier way than the one that is given, so the rate may be too low. Its calculated uptake is at least tenfold faster on oxidised Ru by r²SCAN+rVV10, but left undecided between the two by rev-vdW-DF2, but within tenfold on the two by optB88-vdW. It's over 1 s⁻¹ on both by all 3 methods."}}, "run_times": {"about": "Measured hours of all the calculations that this pair draws on, most of which other records share. A card is a GPU.", "programs": ["dft", "dft", "PET-MAD-S 1.6.0", "PET-OMat-S 1.0.0", "dft-python", "simple-dftd3 1.7"], "r²SCAN+rVV10": {"core_hours": 4093.86, "card_hours": 2.05}, "rev-vdW-DF2": {"core_hours": 175.22}, "optB88-vdW": {"core_hours": 212.09}, "HSE06-D3(BJ)": {"core_hours": 1.59, "card_hours": 0.29}, "ωB97M-V": {"core_hours": 0.5, "card_hours": 0.23}, "searches, and other runs": {"core_hours": 1424.27, "card_hours": 0.17}}}